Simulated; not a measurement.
{"formula": "BaCeO3", "space_group": "Imma", "property": "Seebeck coefficient against doping and temperature", "of": {"carriers": "holes"}, "method": {"name": "Boltzmann equation at a constant relaxation time, on HSE06's bands with spin–orbit coupling, as our own script fitted them to its levels and r²SCAN's", "program": "The DFT code and BoltzTraP2 26.3.1", "known_error": "In our only tests with gaps over 1 eV in r²SCAN, on three oxides and TiCoSb, whose gaps reach 2.2 eV, it fell short of all 14 measured coefficients, typically by a third."}, "notes": ["BoltzTraP2 interpolated the bands from 130 k-points that symmetry leaves distinct, and misses further points near the edges by about 1 meV.", "Each mass is that of one parabolic band with as many holes and the same conductivity or Seebeck coefficient.", "The values without an axis are for grains of all orientations side by side.", "While one sign of carrier conducts, the coefficient depends on how the relaxation time changes with energy, and not on its length. The second set of values has scattering in proportion to the density of states, which in doped crystals missed measurements by more, nearly always falling short, and sometimes had the wrong sign.", "Doping only moves the Fermi level in the static crystal's bands, which is crude at 10²¹ per cm³. Phonon drag and polarons are left out, and whether the crystal can be so doped or so heated isn't calculated.", "The remaining notes are on the crystal's structure and ground state.", "The gap in r²SCAN is typically 20 to 30% too narrow, by our tests."], "caution": "Some of these results are doubtful; see the notes after them.", "values": {"net_doping_per_cm3": [1e+18, 1e+19, 1e+20, 1e+21], "seebeck_coefficient_microvolt_per_K": {"300 K": [545, 350, 184, 92], "600 K": [704, 507, 318, 167], "900 K": [794, 596, 401, 223]}, "seebeck_coefficient_with_scattering_by_density_of_states_microvolt_per_K": {"300 K": [451, 257, 91, 13], "600 K": [576, 379, 191, 52], "900 K": [662, 464, 270, 104]}, "seebeck_coefficient_by_axis_microvolt_per_K": {"a": {"300 K": [544, 350, 184, 87], "600 K": [700, 503, 313, 161], "900 K": [790, 592, 397, 220]}, "b": {"300 K": [549, 355, 188, 99], "600 K": [714, 516, 327, 174], "900 K": [799, 601, 405, 225]}, "c": {"300 K": [541, 346, 178, 88], "600 K": [698, 500, 312, 164], "900 K": [793, 595, 400, 225]}}, "conductivity_over_relaxation_time_1e18_per_ohm_m_s": {"300 K": [0.018, 0.18, 1.7, 13], "600 K": [0.014, 0.14, 1.3, 11], "900 K": [0.011, 0.11, 1.1, 9.6]}, "conductivity_over_relaxation_time_by_axis_1e18_per_ohm_m_s": {"a": {"300 K": [0.02, 0.19, 1.8, 14], "600 K": [0.014, 0.14, 1.4, 12], "900 K": [0.011, 0.11, 1.1, 9.6]}, "b": {"300 K": [0.019, 0.18, 1.7, 15], "600 K": [0.015, 0.15, 1.4, 13], "900 K": [0.012, 0.12, 1.2, 11]}, "c": {"300 K": [0.017, 0.17, 1.5, 12], "600 K": [0.012, 0.12, 1.2, 9.8], "900 K": [0.0095, 0.095, 0.93, 8.3]}}, "fermi_level_below_the_valence_band_top_eV": {"300 K": [-0.09, -0.03, 0.04, 0.16], "600 K": [-0.27, -0.15, -0.03, 0.12], "900 K": [-0.49, -0.31, -0.13, 0.07]}, "conductivity_mass_in_electron_masses": {"300 K": [1.5, 1.5, 1.7, 2.1], "600 K": [2.0, 2.0, 2.1, 2.5], "900 K": [2.6, 2.6, 2.7, 2.9]}, "seebeck_mass_in_electron_masses": {"300 K": [1.5, 1.5, 1.8, 3.3], "600 K": [2.6, 2.6, 2.7, 3.6], "900 K": [3.4, 3.4, 3.5, 3.9]}, "highest_power_factor_over_relaxation_time_1e10_W_per_m_K2_s": {"300 K": 11, "600 K": 31, "900 K": 48}, "doping_at_that_power_factor_per_cm3": {"300 K": 1e+21, "600 K": 1e+21, "900 K": 1e+21}, "seebeck_coefficient_at_that_power_factor_microvolt_per_K": {"300 K": 92, "600 K": 167, "900 K": 223}, "with_a_coefficient_of_at_least_100_microvolt_per_K": {"highest_power_factor_over_relaxation_time_1e10_W_per_m_K2_s": {"300 K": 11}, "doping_at_that_power_factor_per_cm3": {"300 K": 8e+20}, "seebeck_coefficient_at_that_power_factor_microvolt_per_K": {"300 K": 101}}, "gap_of_these_bands_eV": 3.84}, "structure": {"cell": {"a": 6.221, "b": 8.777, "c": 6.284}, "sites": [["Ba", "4e", 0, 0.25, 0.4902], ["Ce", "4a", 0, 0, 0], ["O", "4e", 0, 0.25, 0.9162], ["O", "8g", 0.25, 0.0472, 0.25]], "relaxed_in": "r²SCAN", "starting_structure": "a calculated one from the Materials Project"}, "ground_state": {"method": "r²SCAN", "program": "dft", "energy_above_hull_meV_per_atom": 0, "magnetic_order": "none"}, "notes_on_the_results": {"notes": ["The bands are r²SCAN's, corrected by a fit to HSE06's own levels at 73 k-points. Near the edges the fit misses a point that is left out of it by about 15 meV, on average.", "The bands have a gap of 3.84 eV, against a gap of 2.27 eV in r²SCAN with spin–orbit coupling. HSE06 places f bands only roughly, so these results would be unreliable if the narrow f bands of Ce lay near a band edge, which this calculation doesn't tell.", "Within 0.3 eV of their top, the valence bands have maxima at Γ (one valley) and at Γ (one valley, 0.11 eV lower). Near the conduction band's bottom the fit misses one of HSE06's own levels by 70 meV.", "The highest power factor is sought among the dopings of 10¹⁷ to 10²¹ per cm³ that give the coefficient the carriers' own sign, and leave the Fermi level within 0.5 eV of the gap. At 300, 600 and 900 K it is still rising at one of those limits. At 300 K its coefficient is under 100 μV/K in size, so the carriers' own conduction of heat would leave a poor thermoelectric."]}, "run_times": {"this_property": ["r²SCAN+SOC single point with band energies, 4 runs (10 atoms, 4×4×4 k-mesh): from 9 s (bands at 8 k-points) to 24 s (bands at 105 k-points) on 16 vCPUs (AMD EPYC), summing to 60 s.", "Gaussian-process model of a hybrid's correction to the bands, 4 runs: 2 to 4 s each on 4 vCPUs (AMD EPYC), summing to 11 s.", "HSE06+SOC single point with band energies, 3 runs (10 atoms, 3×3×3 k-mesh, light settings): from 7.7 min (bands at 20 k-points) to 11 min (bands at 25 k-points) on 16 vCPUs (AMD EPYC), summing to 28 min.", "BoltzTraP2, band interpolation and Boltzmann transport (10 atoms, 24 bands, 130 irreducible k-points): 8 s on 4 vCPUs (AMD EPYC).", "BoltzTraP2, band interpolation and search for valleys (10 atoms, 24 bands, 130 irreducible k-points): 2 s on 4 vCPUs (AMD EPYC).", "Together these used 7.8 vCPU-hours."]}}